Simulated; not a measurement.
{"formula": "Sr4P2O", "space_group": "Cmce", "property": "band gap", "method": {"name": "HSE06, without phonons or spin–orbit coupling, but for the values that name the coupling", "program": "dft", "known_error": "In our tests on 150 semiconductors to which it gave 1 to 4 eV, HSE06 missed the measured gap by 0.3 eV on average, and was up to about 1 eV too narrow in ionic ones."}, "notes": ["Coordinates of k are in the reciprocal axes of the conventional cell."], "structure": {"cell": {"a": 6.746, "b": 15.853, "c": 6.839}, "sites": [["Sr", "8e", 0.25, 0.0085, 0.25], ["Sr", "8f", 0, 0.1749, 0.9674], ["P", "8f", 0, 0.1351, 0.5099], ["O", "4a", 0, 0, 0]], "relaxed_in": "r²SCAN+rVV10", "starting_structure": "a calculated one from the Alexandria database"}, "values": {"band_gap_eV": 2.02, "gap_type": "indirect, but nearly direct", "valence_top_at": "Γ", "conduction_bottom_at": "zone-boundary point k = (0, 1, 0)", "least_direct_gap_eV": 2.04, "least_direct_gap_at": "zone-boundary point k = (0, 1, 0)", "band_gap_with_spin_orbit_eV": 2.0}, "ground_state": {"method": "r²SCAN+rVV10", "program": "dft", "energy_above_hull_meV_per_atom": 0, "band_gap_eV": 1.61, "magnetic_order": "none"}, "notes_on_the_results": {"notes": ["The gap with spin–orbit coupling is HSE06's, less the 0.02 eV that the coupling takes from the gap in r²SCAN on this structure."]}, "run_times": {"this_property": ["HSE06 single point with band energies (14 atoms, 36 k-points, bands at 3 k-points): 20 s on 16 vCPUs (AMD EPYC).", "r²SCAN single point, 2 runs (14 atoms): 15 s (36 k-points) and 17 s (120 k-points) on 4 vCPUs (AMD EPYC).", "r²SCAN single point with band energies (14 atoms, 36 k-points, bands at 51 k-points): 10 s on 16 vCPUs (AMD EPYC).", "r²SCAN single point with band energies (14 atoms, 36 k-points, bands at 8 k-points): 14 s on 4 vCPUs (AMD EPYC).", "r²SCAN+SOC single point with band energies (14 atoms, 36 k-points, with a search for the band edges over many further k-points): 18 s on 16 vCPUs (AMD EPYC).", "Together these used 16 vCPU-minutes.", "Of these, the runs added for a study of the band edges with spin–orbit coupling (methods run: r²SCAN, r²SCAN+SOC) used 11 vCPU-minutes.", "A calculation may also rest on runs that weren't added for it."]}}